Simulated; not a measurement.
{"formula": "MgF2", "space_group": "P4_2/mnm", "property": "a dopant's or impurity's charge states, levels and formation energy", "of": {"defect": "Y on Mg's site"}, "series": ["Guests on Mg's site in MgF2 (P4_2/mnm)", "Y on Mg's site in different crystals"], "results": {"r²SCAN": {"method": {"name": "r²SCAN supercell at one k-point, searched from several starting structures in PBEsol, corrected for its size, and set against HSE06's band edges, with the energies of the states that are stable or nearly so from a larger supercell of 192 atoms", "program": "VASP 6.6.1 for the supercells and the alignment of the band edges, and our DFT code for the host's permittivities, gap in HSE06 and competing phases, with our own scripts for the search, the relaxations and the size correction", "known_error": "As it's run here, 16 levels of single donors were 0.12 eV from measured ones on average, or 39% of their mean depth. It gave no value for 4 more, which may be the harder ones. The tests of the method as it's run here weren't blind: the calculation, and our rules for which values count, were refined after results on those cases had been seen, though nothing was fitted to them. With earlier builds and no larger supercell, a blind test missed our pass mark on 20 donors, whose depths were 0.15 eV from measured ones on average (75% of the mean depth). Formation energies were checked only for 8 interstitial 3d metals in Si, and were 0.43 eV (16%) from measured ones on average, and mostly too low.", "formation_energies": "They are VASP's, all lowered by 0.07 eV, which is our DFT code's difference from it on single points at a charge of +1, each with its own elements. That is because VASP's PAW files here are lighter."}, "values": {"host_band_gap_in_HSE06_eV": 9.47, "stable_charges": [1, 0], "further_charges_may_be_stable": true, "transition_levels": [{"charges": "+1/0", "above_valence_band_eV": null, "below_conduction_band_eV": null}], "formation_energy_with_fermi_level_at_valence_band_top_eV": {"+1": -5.88, "0": null}, "formation_energy_with_fermi_level_in_mid_gap_eV": -1.15, "growth_for_these_energies": {"favours_the_defect": "most", "chemical_potentials_from_elements_at_0_K_eV": {"Y": -0.69, "Mg": 0.0}, "in_equilibrium_with": ["elemental Mg", "solid YF₃ from the Materials Project"]}, "unpaired_electrons": {"+1": 0, "0": 1}}, "bader_charges": {"method": "Bader's partition of r²SCAN's density in our DFT code, on VASP's structures and spins, in units of e. They are usually much smaller than formal charges.", "by_the_cell's_charge": {"+1": {"guest": 2.41, "atom_that_it_replaces": 1.8, "nearest_neighbours": [{"element": "F", "count": 6, "mean_charge": -0.85, "in_the_perfect_crystal": -0.9}]}}}, "second_code": {"method": "Our DFT code repeated the stable states in r²SCAN as single points on VASP's structures and spins, with its own PAW files and its own energies of the elements. It then searched each for a lower electronic state, with the spin free and the atoms held. The structures, the band edges, any change in a larger supercell and any hydrogen-like estimate are taken from the first calculation, so those aren't checked. For a localised carrier only the closed shell at its structure was repeated, since its energy is taken from that.", "formation_energy_from_the_elements_in_mid_gap": {"VASP_eV": -1.77, "dft_eV": -1.84, "difference_as_percent": -4.0}, "search_by_charge": {"+1": "It found no state more than 0.05 eV lower."}}}, "HSE06": {"method": {"name": "HSE06 supercell at one k-point, with the atoms relaxed from where r²SCAN left them after a search in PBEsol, and also from where the other hybrid did, and corrected for its size, with r²SCAN's changes of energy in a larger supercell of 192 atoms", "program": "Our DFT code, after the semilocal runs in VASP 6.6.1, with our own scripts for the search, the relaxations and the size correction", "known_error": "As it's run here, 19 levels of single donors were 0.10 eV from measured ones on average, or 32% of their mean depth. It gave no value for 1 more, which may be the harder ones. The tests of the method as it's run here weren't blind: the calculation, and our rules for which values count, were refined after results on those cases had been seen, though nothing was fitted to them. With an earlier build of VASP, no larger supercell and the atoms held, a blind test missed our pass mark on 20 donors, whose depths were 0.13 eV from measured ones on average (59% of the mean depth)."}, "values": {"host_band_gap_eV": 9.47, "stable_charges": [1, 0], "further_charges_may_be_stable": true, "transition_levels": [{"charges": "+1/0", "above_valence_band_eV": 8.75, "below_conduction_band_eV": 0.71}], "capture_of_a_carrier": {"charge_before": 0, "captures": "hole", "zero_phonon_line_eV": 8.75, "relaxation_energy_eV": 1.47, "mean_phonon_energy_meV": 58, "huang_rhys_factor": 25.6, "classical_barrier_to_nonradiative_capture_eV": 9.0, "emission_peak_if_radiative_eV": 7.28, "emission_width_at_300_K_eV": 0.76}}}, "DD-RSH-CAM": {"method": {"name": "DD-RSH-CAM supercell at one k-point, with the atoms relaxed from where r²SCAN left them after a search in PBEsol, and also from where the other hybrid did, and corrected for its size, with r²SCAN's changes of energy in a larger supercell of 192 atoms", "program": "Our DFT code, after the semilocal runs in VASP 6.6.1, with our own scripts for the search, the relaxations and the size correction", "known_error": "As it's run here, 20 levels of single donors were 0.15 eV from measured ones on average, or 50% of their mean depth, and mostly too deep. The tests of the method as it's run here weren't blind: the calculation, and our rules for which values count, were refined after results on those cases had been seen, though nothing was fitted to them. With an earlier build of VASP, no larger supercell and the atoms held, a blind test missed our pass mark on 17 donors, whose depths were 0.19 eV from measured ones on average (79% of the mean depth)."}, "values": {"host_band_gap_eV": 14.21, "stable_charges": [1, 0, -1], "further_charges_may_be_stable": true, "transition_levels": [{"charges": "+1/0", "above_valence_band_eV": 12.15, "below_conduction_band_eV": 2.06}, {"charges": "0/-1", "above_valence_band_eV": 13.32, "below_conduction_band_eV": 0.9}], "capture_of_a_carrier": {"charge_before": 0, "captures": "hole", "zero_phonon_line_eV": 12.15, "relaxation_energy_eV": 1.65, "mean_phonon_energy_meV": 59, "huang_rhys_factor": 27.8, "classical_barrier_to_nonradiative_capture_eV": 16.68, "emission_peak_if_radiative_eV": 10.5, "emission_width_at_300_K_eV": 0.82}}}}, "agreement": "The functionals r²SCAN, HSE06 and DD-RSH-CAM agree that this defect can turn positive (a donor level), but not on whether it can also turn negative (an acceptor level): in r²SCAN and HSE06 it is stable at a charge of +1 and 0; in DD-RSH-CAM at +1, 0 and −1. A level counts here however deep it is, and needn't dope the crystal. Further charges may be stable in each. The one level that can be compared is (+1/0): HSE06 and DD-RSH-CAM put it 92% and 86% of the way up their gaps, and differ by 6% of the gap. Levels that aren't settled in r²SCAN are left out of this comparison, and may differ more. These results aren't independent: the hybrids start from r²SCAN's structures and spins, or from each other's, and try no other charge, and r²SCAN takes HSE06's band edges.", "formation_energy_from_the_elements_in_mid_gap": {"about": "The guest comes from its element at 0 K, and any atom that it replaces returns to its own, so no compound limits their chemical potentials. The Fermi level is in the middle of HSE06's gap, and each method has its own lowest charge there. The elements have r²SCAN's structures and magnetic orders in each method, but for weak moments and moves worth under 0.05 eV, and any change that r²SCAN found in a larger supercell is added in each. Unless it's noted otherwise, the r²SCAN and rev-vdW-DF2 values are VASP's, shifted by our DFT code's difference from it on single points in r²SCAN. The HSE06 value comes from the same code and supercells as its levels, with no dispersion forces. The rev-vdW-DF2 value comes from single points in VASP on r²SCAN's structures and spins, at each charge within 0.5 eV of the lowest in r²SCAN. HSE06's and rev-vdW-DF2's formation energies haven't been checked against measurements. HSE06's value rests on elemental Y, and a hybrid is poorly suited to a metal with partly filled d bands.", "r²SCAN": {"program": "VASP, shifted towards our DFT code", "charge": 1, "energy_eV": -1.84}, "HSE06": {"program": "our DFT code", "charge": 1, "energy_eV": -1.94, "by_charge_with_fermi_level_at_valence_band_top_eV": {"+1": -6.68, "0": 2.08}}, "rev-vdW-DF2": {"program": "VASP, shifted towards our DFT code", "charge": 1, "energy_eV": -1.56}, "agreement": {"on_the_sign": "they agree", "spread_eV": 0.38, "spread_as_percent_of_the_mean_size": 21}}, "explaining_quantities": {"about": "These are for the first supercell, and the charges that came out stable, except those whose energy is only an estimate. Each functional relaxes from the last one's structure, and stops once it's predicted to gain under 8 meV more (16 in r²SCAN, after its first step), so distances may be a few hundredths of an Å off its own minimum, or still the last one's. One k-point can split bonds that should be equal, by as much as 6% for a soft centre in a narrow gap, and so a splitting of that size doesn't show a real distortion. A guest's move off its site may be false too. Orbitals are Kohn–Sham ones at the supercell's one k-point, which misses the band edges, and count from that functional's own valence-band top with no correction for the cell's charge, so they aren't transition levels. The nearest atoms needn't all be bonded.", "host_band_edges_on_r²SCAN's_structure_with_the_mean_potentials_aligned": {"r²SCAN": {"valence_band_top_eV": 0.0, "conduction_band_bottom_eV": 8.05}, "HSE06": {"valence_band_top_eV": -1.13, "conduction_band_bottom_eV": 8.34}}, "host_static_permittivity_in_r²SCAN_principal_values": [4.6, 5.4, 5.4], "r²SCAN": {"moments_and_shares": "within VASP's atomic spheres", "nearest_atoms_of_the_replaced_atom_Å": {"F": [1.98, 1.98, 1.99, 1.99, 1.99, 1.99]}, "by_charge": {"+1": {"nearest_atoms_Å": {"F": [2.14, 2.15, 2.18, 2.18, 2.18, 2.18]}, "guest_off_its_site_Å": 0.01, "largest_move_of_a_host_atom_Å": 0.21, "the_cell's_moment_μB": 0, "highest_filled_orbital": {"eV": -0.17, "percent_on_the_guest": 0}, "lowest_empty_orbital": {"eV": 7.85, "percent_on_the_guest": 88}}, "0": {"is_settled": false, "nearest_atoms_Å": {"F": [2.18, 2.18, 2.28, 2.28, 2.28, 2.28]}, "guest_off_its_site_Å": 0.0, "largest_move_of_a_host_atom_Å": 0.32, "percent_of_the_trapped_carrier_on_the_guest": 90}}}, "HSE06": {"moments_and_shares": "Hirshfeld's and Voronoi's, in our DFT code", "nearest_atoms_of_the_replaced_atom_Å": {"F": [1.98, 1.98, 1.99, 1.99, 1.99, 1.99]}, "by_charge": {"+1": {"nearest_atoms_Å": {"F": [2.12, 2.13, 2.15, 2.15, 2.15, 2.16]}, "guest_off_its_site_Å": 0.01, "largest_move_of_a_host_atom_Å": 0.18, "the_cell's_moment_μB": 0, "highest_filled_orbital": {"eV": -0.17, "percent_on_the_guest": 0}, "lowest_empty_orbital": {"eV": 9.68, "percent_on_the_guest": 46}}, "0": {"nearest_atoms_Å": {"F": [2.16, 2.17, 2.26, 2.26, 2.26, 2.26]}, "guest_off_its_site_Å": 0.0, "largest_move_of_a_host_atom_Å": 0.31, "the_cell's_moment_μB": 1, "moment_on_the_guest_μB": 0.6, "highest_filled_orbital": {"eV": 8.7, "percent_on_the_guest": 51}, "lowest_empty_orbital": {"eV": 10.05, "percent_on_the_guest": 3}}}}, "DD-RSH-CAM": {"moments_and_shares": "Hirshfeld's and Voronoi's, in our DFT code", "nearest_atoms_of_the_replaced_atom_Å": {"F": [1.99, 1.99, 1.99, 1.99, 1.99, 1.99]}, "by_charge": {"+1": {"nearest_atoms_Å": {"F": [2.13, 2.14, 2.14, 2.15, 2.15, 2.15]}, "guest_off_its_site_Å": 0.01, "largest_move_of_a_host_atom_Å": 0.18, "the_cell's_moment_μB": 0, "highest_filled_orbital": {"eV": -0.17, "percent_on_the_guest": 0}, "lowest_empty_orbital": {"eV": 14.52, "percent_on_the_guest": 30}}, "0": {"nearest_atoms_Å": {"F": [2.16, 2.17, 2.27, 2.27, 2.27, 2.27]}, "guest_off_its_site_Å": 0.0, "largest_move_of_a_host_atom_Å": 0.32, "the_cell's_moment_μB": 1, "moment_on_the_guest_μB": 0.68, "highest_filled_orbital": {"eV": 10.61, "percent_on_the_guest": 60}, "lowest_empty_orbital": {"eV": 14.8, "percent_on_the_guest": 3}}, "-1": {"nearest_atoms_Å": {"F": [2.15, 2.15, 2.16, 2.24, 2.31, 2.31]}, "guest_off_its_site_Å": 0.38, "largest_move_of_a_host_atom_Å": 0.92, "the_cell's_moment_μB": 0, "highest_filled_orbital": {"eV": 10.09, "percent_on_the_guest": 24}, "lowest_empty_orbital": {"eV": 14.99, "percent_on_the_guest": 5}}}}}, "structure": {"host": {"relaxed_in": "r²SCAN", "relaxed_by": "our DFT code", "cell": {"a": 4.619, "c": 3.045}, "sites": [["Mg", "2a", 0, 0, 0], ["F", "4f", 0.303, 0.303, 0]], "starting_structure": "a measured one from the Crystallography Open Database"}, "defect_in_r²SCAN": {"supercell_vectors_Å": [[9.239, 0.0, -3.045], [0.0, 4.619, -9.134], [4.619, 9.239, 0.0]], "the_16_nearest_atoms_from_the_guest_by_charge_Å": {"+1": [["F", -1.52, -1.51, 0.0], ["F", 1.54, 1.5, 0.0], ["F", -0.95, 0.94, -1.72], ["F", 0.97, -0.95, -1.7], ["F", -0.95, 0.94, 1.72], ["F", 0.96, -0.95, 1.71], ["Mg", 0.02, -0.01, -3.19], ["Mg", 0.01, -0.01, 3.2], ["F", -1.34, 3.1, 0.01], ["F", -3.14, 1.34, 0.01], ["F", 1.37, -3.13, 0.0], ["F", 3.17, -1.36, -0.01], ["F", -1.39, -1.41, -3.03], ["F", 1.44, 1.39, -3.02], ["F", -1.41, -1.41, 3.03], ["F", 1.42, 1.4, 3.03]], "0, not settled": [["F", -1.55, -1.53, 0.0], ["F", 1.55, 1.53, 0.0], ["F", 0.97, -0.96, 1.83], ["F", -0.97, 0.96, -1.83], ["F", 0.98, -0.96, -1.83], ["F", -0.98, 0.96, 1.82], ["Mg", 0.0, 0.0, 3.19], ["Mg", 0.01, 0.0, -3.19], ["F", 1.4, -3.18, -0.01], ["F", -1.4, 3.18, 0.0], ["F", -3.2, 1.38, 0.0], ["F", 3.2, -1.38, 0.0], ["Mg", 2.34, -2.31, 1.54], ["Mg", -2.34, 2.31, -1.54], ["Mg", 2.34, -2.32, -1.55], ["Mg", -2.34, 2.32, 1.55]]}}}, "notes": {"on all the methods": ["Charges from +1 to −1 were calculated, in a supercell of 78 atoms whose images lie 9.7 Å apart. There, at one mean-value k-point, away from Γ, VASP relaxed 15 defect structures with PBEsol, and then, with r²SCAN, the best at each charge that the defect held. A relaxation stops, often at its first step in the second functional, once it is predicted to gain under 4 meV more in the first or 8 meV in the second (16 after its first step), and that gain is counted. One that runs out of steps may have up to 50 meV left. The size correction (after Kumagai and Oba) uses a static permittivity of 4.6 to 5.4 by axis. Of the structures in PBEsol, 4 began from random distortions, at a charge of +1. Where PBEsol left other forms near the best there, the lowest few were relaxed in r²SCAN too. That stage found no clearly lower state that is counted.", "Only the nearest neighbours are listed, so longer bonds may be left out.", "Every value leaves out spin–orbit coupling, which in r²SCAN hardly changes the host's gap.", "The host was relaxed with its symmetry kept. On a coarser k-mesh that both codes took, VASP's gap with the supercell's PAW files differs from our DFT code's in HSE06 by −0.035 eV (−0.4%), and in DD-RSH-CAM by −0.087 eV (−0.6%). The conduction-band bottom is set by our DFT code's gap, so depths below it from VASP's cells would change by as much against VASP's own.", "DD-RSH-CAM's share of exact exchange comes from the electronic permittivity in r²SCAN, and wasn't made self-consistent. Fitted to the screening in the random-phase approximation on r²SCAN's bands, its inverse range is 1.53 Å⁻¹.", "The search can still miss a lower structure. In 91 settled defects of a random sample, twelve further random starting structures at each charge that they held lowered the least energy at some Fermi level by over 0.1 eV in 11, in r²SCAN's first supercell. The median of those falls was 0.4 eV (17% of the gap), and the largest 1.9 eV. Counting unstable charges too, 27 of 424 states fell by over 0.1 eV. This record's values include no such further random structures.", "To scale any error here, 0.1 eV is 1.1% of this crystal's gap in HSE06. The tests and other runs of ours that the methods' notes cite mostly used earlier builds of the programs."], "on r²SCAN": ["Aligned by the mean electrostatic potential, HSE06's valence-band top lies 1.13 eV below r²SCAN's, and its conduction-band bottom 0.29 eV above r²SCAN's, whose gap is 8.05 eV with the supercell's settings. Unless it is said below, a deep level stays put while those edges move, so its depth changes by that edge's shift.", "With r²SCAN, VASP also relaxed the states that are stable or nearly so in a larger supercell, of 192 atoms whose images lie 13.1 Å apart, and corrected them likewise. That changed their energies by +0.03 eV at +1 and −0.06 eV at 0 with the electron trapped. The results include those changes, while the structures and the relaxation that follows a capture are the first cell's. Any other charge takes the change of the nearest one that was repeated without a trapped carrier. Counting from the valence-band top, the first cell alone gave (+1/0) at 7.27 eV. Not all of that is settled.", "It isn't known whether the defect can turn negative.", "At a charge of +1, it has 6 F at 2.14 to 2.18 Å, where Mg had 6 F at 1.99 Å. At a charge of 0 the defect has the localised electron. 90% of its orbital is on one Y. The Y's 6 bonds to F, of 2.14 to 2.18 Å, lengthen by between 0.03 and 0.11 Å.", "The following capture's numbers are only for information, and aren't settled, since the energy of one of its two charges isn't. At a charge of 0 the defect can capture a hole from the valence-band top, which frees 7.18 eV. The atoms then move, by 1.5 amu^½ Å in mass-weighted distance, and give 1.45 eV to phonons, so the emission peaks at 5.74 eV. Of that relaxation, 0.67 eV is the correction for the cell's size, mostly for the ions' polarisation beyond it. The motion and its forces are only those within the cell. By the forces that set off that motion, the phonons' mean energy is 60 meV, and so the Huang–Rhys factor is 24. That makes the band 0.70 eV wide at half its height in the cold, and 0.77 eV at 300 K. The two states' parabolas cross 5.7 eV up, which is the classical barrier to capture without light. Any error in HSE06's gap passes into these energies.", "At a charge of 0 the electron settles deeply on Y, whose empty levels r²SCAN may put far too low, so that charge's energy and levels aren't settled.", "These numbers aren't settled, and are only for information. With the Fermi level at the valence-band top, the formation energy came out at 1.30 eV at a charge of 0. A localised carrier's energy is from an orbital of the distorted cell without it, and moves with its band edge from r²SCAN to HSE06. Counted from the valence-band top, the runs put the level (+1/0) at 7.18 eV.", "With the Fermi level at the valence-band top, the formation energy is 12.82 eV at a charge of −1. By these runs that charge is never stable, and in a larger cell the defect may not keep it.", "F₂ is taken as no richer than at 1000 K and 1 bar, and all else is at 0 K. With the Fermi level less than 5.88 eV above the valence-band top its energy is below zero, so it would form until it had pushed the Fermi level back.", "Where Y has a partly filled d shell, its levels are less sure, since r²SCAN misplaces such a shell. HSE06 often makes so wide a gap too narrow, by a few tenths of an eV or, in the widest, by over 2 eV, so levels may lie further from one edge or both than is given, and one just inside the true gap may be missed. The edges' error also passes into the formation energies of charged states, and of those with a shallow or localised carrier.", "The chemical potentials rest on energies at 0 K in r²SCAN, by our DFT code, of the elements, the host and any competing phases, each relaxed within its symmetry and searched for lower magnetic states in small cells. Those phases were picked from lists of known and predicted crystals by earlier calculations and learned potentials' estimates, so one may have been missed. Unmeasured cells that seem to be only the host with a little of the guest weren't counted."], "on HSE06": ["Our DFT code then relaxed the perfect cell and five of the defect's structures in HSE06, on the same lattice. The perfect cell's atoms hardly moved. The valence-band top and the gap of 9.47 eV are HSE06's by our DFT code for the crystal's own cell, whose atoms were relaxed likewise, but on a k-mesh and with its symmetry kept. That hardly changed the gap.", "At each structure's end our DFT code searched for a lower electronic state, with the net spin free. The atoms were held in that search, so it can miss a state that is lower only once they have moved. For the states that count it found none more than 0.03 eV lower.", "At a charge of −1 the defect was also relaxed from the structure and spin that it has in DD-RSH-CAM, which gave no clearly lower state that it holds tightly.", "With r²SCAN, VASP also relaxed the states that are stable or nearly so in a larger supercell, of 192 atoms whose images lie 13.1 Å apart, and corrected them likewise. That changed their energies by +0.03 eV at +1 and −0.06 eV at 0. HSE06 wasn't run in that cell, and its energies at those charges are given the same changes. Any other charge takes the change of the nearest one that was repeated without a trapped carrier. Where its own electron is spread and not trapped, that state takes the change of the one without it.", "As the Fermi level rises through the gap, the defect's charge goes from +1 to 0. (+1/0) lies 8.75 eV above the valence-band top and 0.71 eV below the conduction-band bottom. No negative state was found to be stable in the gap (but no starting structure put a second electron into the first one's distortion).", "Counting from the valence-band top, the study from r²SCAN's energies, in the same gap, has (+1/0) at 7.18 eV. That study's energy at a charge of 0 isn't plain r²SCAN's, whose self-interaction tends to spread a carrier. The trapped electron's energy is taken from its orbital, as calculated in the same structure without that carrier. Not all of that study's levels are settled.", "At a charge of +1, it has 6 F at 2.12 to 2.16 Å, where Mg had 6 F at 1.99 Å. At a charge of 0, with one unpaired electron and 60% of the atoms' spin on one Y, it has 6 F at 2.16 to 2.26 Å, where Mg had 6 F at 1.99 Å.", "At a charge of −1 it can rearrange, but the best such structure that was found misses being stable by 0.17 eV where it comes nearest: it has 6 F at 2.14 to 2.31 Å, where Mg had 6 F at 1.99 Å, and lies 0.4 Å off the site, and one F atom has moved 0.9 Å away from the defect's site.", "The defect's own relaxation in HSE06 gained 0.03 eV at +1, 0.04 eV at 0 and 0.59 eV at −1. With self-interaction taken out, the study in r²SCAN traps an electron 2.29 eV from the conduction-band bottom, at a charge of 0. Methods can differ by half an eV or more on such a carrier, even on one structure.", "At a charge of 0 the defect can capture a hole from the valence-band top, which frees 8.75 eV. The atoms then move, by 1.8 amu^½ Å in mass-weighted distance, and give 1.47 eV to phonons, so the emission peaks at 7.28 eV. Of that relaxation, 0.67 eV is the correction for the cell's size, mostly for the ions' polarisation beyond it. The motion and its forces are only those within the cell. By the forces that set off that motion, the phonons' mean energy is 58 meV, and so the Huang–Rhys factor is 26. That makes the band 0.69 eV wide at half its height in the cold, and 0.76 eV at 300 K. The two states' parabolas cross 9.0 eV up, which is the classical barrier to capture without light. Any error in HSE06's gap passes into these energies. Stiff modes rule the phonons' mean energy, so the Huang–Rhys factor is a lower bound. This hybrid's light, as it's calculated here, wasn't checked against measurement.", "HSE06 often makes so wide a gap too narrow, by a few tenths of an eV or, in the widest, by over 2 eV, so levels may lie further from one edge or both than is given, and one just inside the true gap may be missed."], "on DD-RSH-CAM": ["Our DFT code then relaxed the perfect cell and five of the defect's structures in DD-RSH-CAM, on the same lattice. The perfect cell's atoms moved by up to 0.01 Å, which gained 0.03 eV, and the defect's structures were given the same moves beforehand. The valence-band top and the gap of 14.21 eV are DD-RSH-CAM's by our DFT code for the crystal's own cell, whose atoms were relaxed likewise, but on a k-mesh and with its symmetry kept. That widened the gap by 0.01 eV. DD-RSH-CAM's share of exact exchange falls from 100% at short range to 51% at long range, which is the inverse of the crystal's electronic permittivity, and is half way between at 0.3 Å.", "At each structure's end our DFT code searched for a lower electronic state, with the net spin free. The atoms were held in that search, so it can miss a state that is lower only once they have moved. For the states that count it found none more than 0.03 eV lower.", "At a charge of −1 the defect was also relaxed from the structure and spin that it has in HSE06, which gave the state that counts, whose gain on relaxing is from there.", "With r²SCAN, VASP also relaxed the states that are stable or nearly so in a larger supercell, of 192 atoms whose images lie 13.1 Å apart, and corrected them likewise. That changed their energies by +0.03 eV at +1 and −0.06 eV at 0. DD-RSH-CAM wasn't run in that cell, and its energies at those charges are given the same changes. Any other charge takes the change of the nearest one that was repeated without a trapped carrier. Where its own electron is spread and not trapped, that state takes the change of the one without it.", "As the Fermi level rises through the gap, the defect's charge goes from +1 to 0, then −1. (+1/0) lies 12.15 eV above the valence-band top and 2.06 eV below the conduction-band bottom. (0/−1) lies 13.32 eV above the valence-band top and 0.90 eV below the conduction-band bottom.", "Counting from the valence-band top, the study from r²SCAN's energies, in HSE06's gap of 9.5 eV, has (+1/0) at 7.18 eV. That puts (+1/0) 2.29 eV below HSE06's conduction-band bottom. That study's energy at a charge of 0 isn't plain r²SCAN's, whose self-interaction tends to spread a carrier. The trapped electron's energy is taken from its orbital, as calculated in the same structure without that carrier. Not all of that study's levels are settled.", "At a charge of +1, it has 6 F at 2.14 Å, where Mg had 6 F at 1.99 Å. At a charge of 0, with one unpaired electron and 68% of the atoms' spin on one Y, it has 6 F at 2.16 to 2.27 Å, where Mg had 6 F at 1.99 Å. At a charge of −1, it has 6 F at 2.15 to 2.31 Å, where Mg had 6 F at 1.99 Å, and lies 0.4 Å off the site, and one F atom has moved 0.9 Å away from the defect's site.", "The defect's own relaxation in DD-RSH-CAM gained 0.04 eV at +1, 0.02 eV at 0 and 0.03 eV at −1. With self-interaction taken out, the study in r²SCAN traps an electron 2.29 eV from the conduction-band bottom, at a charge of 0. Methods can differ by half an eV or more on such a carrier, even on one structure.", "At a charge of 0 the defect can capture a hole from the valence-band top, which frees 12.15 eV. The atoms then move, by 1.8 amu^½ Å in mass-weighted distance, and give 1.65 eV to phonons, so the emission peaks at 10.50 eV. Of that relaxation, 0.71 eV is the correction for the cell's size, mostly for the ions' polarisation beyond it. The motion and its forces are only those within the cell. By the forces that set off that motion, the phonons' mean energy is 59 meV, and so the Huang–Rhys factor is 28. That makes the band 0.74 eV wide at half its height in the cold, and 0.82 eV at 300 K. The two states' parabolas cross 16.7 eV up, which is the classical barrier to capture without light. Any error in DD-RSH-CAM's gap passes into these energies. Stiff modes rule the phonons' mean energy, so the Huang–Rhys factor is a lower bound. This hybrid's light, as it's calculated here, wasn't checked against measurement.", "No starting structure put a second electron into the first one's distortion, so a state with two may lie lower than any here, which would deepen its level or add one.", "In our tests on seven alkali halides, DD-RSH-CAM's gap was within 0.45 eV of the measured one in five, and 0.8 and 1.3 eV too wide in the two fluorides. So this gap may be too wide, and levels may lie nearer one edge or both than is given."]}, "run_times": ["HSE06 single point, with a search for lower states, in our DFT code, 2 runs (78 atoms): 90 to 225 s each on 8 vCPUs (AMD EPYC).", "HSE06 relaxation, with a search for lower states, in our DFT code, 7 runs (78 atoms): 119 to 1,636 s each on 8 vCPUs (AMD EPYC, Intel Xeon).", "HSE06 band edges of the host in our DFT code (6 atoms): 5 s on 16 vCPUs (AMD EPYC).", "HSE06 relaxation of the host's own cell in our DFT code (6 atoms): 10 s on 8 vCPUs (AMD EPYC).", "HSE06 band edges of the host in our DFT code (6 atoms): 11 s on 8 vCPUs (AMD EPYC).", "DD-RSH-CAM single point, with a search for lower states, in our DFT code, 2 runs (78 atoms): 146 to 546 s each on 8 vCPUs (AMD EPYC).", "DD-RSH-CAM relaxation, with a search for lower states, in our DFT code, 7 runs (78 atoms): 270 to 1,507 s each on 8 vCPUs (AMD EPYC, Intel Xeon).", "DD-RSH-CAM band edges of the host in our DFT code (6 atoms): 10 s on 16 vCPUs (AMD EPYC).", "DD-RSH-CAM relaxation of the host's own cell in our DFT code (6 atoms): 80 s on 8 vCPUs (Intel Xeon).", "DD-RSH-CAM band edges of the host in our DFT code (6 atoms): 14 s on 8 vCPUs (AMD EPYC).", "HSE06 single point of a reference in our DFT code, 2 runs (2 atoms): 24 to 32 s each on 8 vCPUs (AMD EPYC).", "r²SCAN single point, with a search for lower states, in our DFT code, 3 runs (78 atoms): 30 to 73 s each on 8 vCPUs (AMD EPYC, Intel Xeon).", "r²SCAN single point of a reference in our DFT code, 2 runs (2 atoms): 4 to 7 s each on 8 vCPUs (AMD EPYC)."]}